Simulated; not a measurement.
{"material": "amorphous Si₈₉Al₁₁ oxynitride with 85% N", "family": "silicate glasses and oxynitrides", "design": {"base": "Si", "second": "Al", "second_percent": 11, "third": null, "third_percent": 0, "fourth": null, "fourth_percent": 0, "nitrogen": 85}, "nominal_atomic_percent": {"Al": 4.65, "N": 49.06, "O": 8.66, "Si": 37.63}, "method": "The learned potential PET-MAD-S 1.6 cooled 6 melts of about 103 atoms (starting temperature 3700 to 4200 K) at 81 to 92 K/ps, with its pressure corrected to DFT's, to 45% of their starting temperature, and then to 300 K in a few ps. r²SCAN+rVV10 then relaxed each glass's atoms and volume at 0 K. Springs kept the hot anions from pairing. So fast a quench leaves more disorder than a real glass has, and the composition may really crystallise or unmix. VASP then calculated the cells in r²SCAN+rVV10 at one k-point, without spin. A cell counts as relaxed if no force is over 0.15 eV/Å. A learned potential proposes how the ions follow a strain or a field, and directions in which it slides are pinned. That can leave one cell's modulus a fifth too high. The moduli are Voigt's averages, an upper bound. Neighbours are counted within 1.32 times the cation's usual distance to its three nearest anions, and their means are over the cations. The mean bond length averages each kind of bond's median. The formation energy is from the elements' crystals and molecules, whose runs had their own cutoff and k-meshes, with no correction. The electrons' responses are plain r²SCAN's. The spectrum is of independent electrons on a finer mesh, with the empty bands raised by HSE06's shift. Tauc's line is fitted where α is 30,000 to 200,000 per cm, and no gap is given where it ends well below the cells' lowest transitions. The index is at 633 nm, from ε∞ in a finite field, with that spectrum's dispersion.", "check_against_measurements": {"summary": "Against measurements on dense films and bulk glasses of oxides and oxynitrides, this method's mean error, and its root-mean-square error in a change, were: density 1% low and 5% (45 cases); Young's modulus 18% low and 21% (29 cases); index 1% high and 3% (34 cases); dielectric constant κ 3% low and 37% (76 cases); Tauc gap 13% low and 23% (31 cases, and 1 with no value). Over amorphous materials of all sorts, they were 1% high and 2% for 50 bond lengths, and 1% high and 13% for 53 coordination numbers. No formation energy or thermal conductivity was compared.", "properties": {"density": {"bar": "met", "least_change_taken_as_resolved": "12%"}, "Young's modulus": {"bar": "missed, with an error in a change of 21% (23% among films), against a bar of 11% and 64% for predicting no change", "least_change_taken_as_resolved": "26%"}, "refractive index": {"bar": "missed, with an error in a change of 4.1% among films, against a bar of 3.5% and 19% for predicting no change", "least_change_taken_as_resolved": "7%"}, "dielectric constant κ": {"bar": "missed, with an error in a change of 37% (45% among films), against a bar of 15% and 90% for predicting no change", "least_change_taken_as_resolved": "45%"}, "Tauc gap": {"bar": "missed, with an error in a change of 23%, against a bar of 9% and 39% for predicting no change", "least_change_taken_as_resolved": "26%"}, "mean bond length": {"bar": "missed, with an error in a change of 2.7% among films, against a bar of 2% and 22% for predicting no change", "least_change_taken_as_resolved": "4%"}, "mean coordination number": {"bar": "missed, with an error in a change of 13% (15% among films), against a bar of 10% and 69% for predicting no change", "least_change_taken_as_resolved": "17%"}}}, "density_g_per_cm3": {"mean": 2.995, "standard_error": 0.026, "cells": 6}, "youngs_modulus_gpa": {"mean": 228.93, "standard_error": 8.106, "cells": 6}, "refractive_index": {"mean": 1.976, "standard_error": 0.014, "cells": 4}, "static_dielectric_constant": {"mean": 8.324, "standard_error": 0.379, "cells": 4}, "tauc_gap_ev": {"mean": 4.454, "standard_error": 0.097, "cells": 4}, "mean_coordination": {"mean": 4.031, "standard_error": 0.015, "cells": 6}, "mean_bond_length_angstrom": {"mean": 1.747, "standard_error": 0.002, "cells": 6}, "formation_energy_ev_per_atom": {"mean": -1.327, "standard_error": 0.009, "cells": 6}, "reuss_lower_bound_on_youngs_modulus_gpa": 221.964, "neighbours": {"Al": {"N": {"number": 3.69, "median_distance_angstrom": 1.898}, "O": {"number": 0.448, "median_distance_angstrom": 1.779}}, "N": {"Al": {"number": 0.353, "median_distance_angstrom": 1.898}, "Si": {"number": 2.746, "median_distance_angstrom": 1.739}}, "O": {"Al": {"number": 0.245, "median_distance_angstrom": 1.779}, "Si": {"number": 1.887, "median_distance_angstrom": 1.64}}, "Si": {"N": {"number": 3.586, "median_distance_angstrom": 1.739}, "O": {"number": 0.431, "median_distance_angstrom": 1.64}}}, "spectrum": {"note": "Near and below the gap it includes the defect states that so fast a quench leaves.", "photon_energy_ev": [3.5, 4.0, 4.5, 5.0, 5.5, 6.0, 6.5, 7.0, 7.5], "epsilon_2": [0.0, 0.024, 0.082, 0.189, 0.42, 0.646, 1.15, 1.732, 2.33]}, "notes_on_the_results": {"remarks": ["HSE06's highest filled and lowest empty levels at Γ, which may be a defect's, lie 4.42, 3.78, 3.86, 3.82 eV apart in the cells. It puts the six levels on each side of the gap 0.92 eV further apart, on average, than r²SCAN does.", "Tauc's line is fitted to the cells' mean r²SCAN spectrum of independent electrons, raised by that much, where α is 30,000 to 200,000 cm⁻¹. α first reaches 10,000 cm⁻¹ at 4.65 eV and 100,000 cm⁻¹ at 6.15 eV.", "The cells' own indices are 1.942, 1.991, 1.968, 2.005, and those cells' mean density is 2.979 g/cm³."]}, "run_times": ["melt and quench on the learned potential PET-MAD-S 1.6 (with VASP's single points, to correct its pressure), 6 runs (99 to 104 atoms): 5,078 to 7,596 s each on 4 vCPUs (AMD EPYC, Intel Xeon).", "r²SCAN+rVV10 relaxation in VASP, 6 runs (99 to 104 atoms): 167 to 816 s each on 16 vCPUs (AMD EPYC, Intel Xeon).", "r²SCAN response to a field in VASP, 4 runs (99 to 104 atoms): 410 to 792 s each on 16 vCPUs (AMD EPYC, Intel Xeon).", "r²SCAN+rVV10 force constants in VASP, 4 runs (99 to 104 atoms): 323 to 554 s each on 16 vCPUs (AMD EPYC, Intel Xeon).", "r²SCAN+rVV10 elastic constants in VASP, 6 runs (99 to 104 atoms): 454 to 720 s each on 16 vCPUs (AMD EPYC, Intel Xeon).", "HSE06 levels in VASP, 4 runs (99 to 104 atoms): 74 to 134 s each on 16 vCPUs (AMD EPYC, Intel Xeon).", "r²SCAN optical spectrum in VASP, 4 runs (99 to 104 atoms): 276 to 479 s each on 16 vCPUs (AMD EPYC, Intel Xeon)."]}